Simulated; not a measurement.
{"formula": "HgMn5Br12", "space_group": "C2/m", "property": "relaxed structure and formation energy", "method": {"name": "r²SCAN+U+rVV10 (U = 1.7 eV on Mn)", "program": "dft", "known_error": "On oxides and halides with a U in our tests, it missed measured formation enthalpies by 0.03 eV per atom and volumes by 2% on average. Its competing phases and elements may have used any of our builds. Put on one zero, their energies agreed within 0.13 meV per atom in nine of ten, but about one magnetic run in fifty ended in another state."}, "notes": ["A learned potential took the relaxation's first steps, and DFT finished it. No distortion of lower symmetry was looked for, except any that an order of spins or orbitals brings, so the crystal may be unstable against one.", "The values with spin–orbit coupling rest on a further run, with no atom moved and the spins started along c. All the others leave it out.", "The hull is built from a list of measured and predicted phases of these elements, in the same method. Most of those were relaxed by a learned potential and then loosely by DFT, which in a few left the potential's cell as it was.", "The energies of the metals with a U, and of O₂, F₂ and Cl₂, each have a shift that is fitted to measured formation enthalpies.", "A label such as Mn1 counts that element's sites, in the structure's order.", "The formation energy is relative to solid Hg, Mn's fitted energy and solid Br₂.", "Our list of phases has no other structure of this formula, so none was compared.", "In our tests on five chlorides and bromides, the gap in r²SCAN with a U was up to 1.5 eV too narrow.", "With spin–orbit coupling a gap in r²SCAN+U+rVV10 is usually too narrow, so it needn't be nearer the real one than the gap without.", "r²SCAN+U+rVV10 can choose the wrong magnetic order, or give one to a crystal that really has none."], "caution": "Some of these results are doubtful; see the notes after them.", "values": {"formation_energy_eV_per_atom": -1.133, "energy_above_hull_meV_per_atom": 7, "band_gap_eV": 2.49, "density_g_per_cm3": 4.83, "volume_Å3_per_atom": 27.36, "magnetic_order": "ferrimagnetic", "kind_of_order_is_decided_in_this_method": false, "net_moment_μB_per_formula_unit": 5.0, "formation_energy_with_spin_orbit_eV_per_atom": -1.128, "band_gap_with_spin_orbit_eV": 2.37, "dimensions_of_bonding": 2, "is_polar": false, "nearest_neighbours_Å": {"Mn–Br": 2.7, "Hg–Br": 2.81}, "neighbours": {"Hg": "6 Br at 2.81 Å [HgBr₆ octahedron]", "Mn1, Mn2 and Mn3": "6 Br at 2.70 to 2.71 Å [MnBr₆ octahedron]", "Br1 and Br3": "3 Mn at 2.70 to 2.71 Å", "Br2 and Br4": "2 Mn at 2.70 Å and 1 Hg at 2.81 Å"}, "shortest_distances_of_other_pairs_Å": {"Mn–Mn": 3.89, "Hg–Mn": 3.89}, "lowest_mixture_of_other_formulas": [{"formula": "MnBr2", "space_group": "P-3m1", "share_of_atoms": 0.833, "formation_energy_eV_per_atom": -1.259, "structure_is_from": "the Materials Project"}, {"formula": "HgBr2", "space_group": "Cmc2_1", "share_of_atoms": 0.167, "formation_energy_eV_per_atom": -0.542, "structure_is_from": "the Materials Project"}], "energy_above_that_mixture_meV_per_atom": 7}, "structure": {"cell": {"a": 6.738, "b": 11.672, "c": 12.724, "beta": 79.85}, "sites": [["Hg", "2a", 0, 0, 0], ["Mn", "2d", 0, 0.5, 0.5], ["Mn", "4g", 0, 0.3334, 0], ["Mn", "4h", 0, 0.1667, 0.5], ["Br", "4i", 0.2064, 0, 0.3798], ["Br", "4i", 0.3887, 0, 0.8756], ["Br", "8j", 0.2068, 0.3335, 0.3799], ["Br", "8j", 0.1321, 0.1735, 0.1243]], "relaxed_in": "r²SCAN+U+rVV10 (U = 1.7 eV on Mn)", "before_relaxation": {"source": "a guess, made by putting other elements into another crystal's structure, and relaxing or resizing it with learned potentials", "space_group": "C2/m", "cell": {"a": 6.75, "b": 11.693, "c": 13.78, "beta": 90.03}, "sites": [["Hg", "2a", 0, 0, 0], ["Mn", "2d", 0, 0.5, 0.5], ["Mn", "4g", 0, 0.3341, 0], ["Mn", "4h", 0, 0.1671, 0.5], ["Br", "4i", 0.1668, 0, 0.3921], ["Br", "4i", 0.3511, 0, 0.8866], ["Br", "8j", 0.1658, 0.333, 0.3911], ["Br", "8j", 0.1733, 0.1745, 0.1128]]}}, "notes_on_the_results": {"notes": ["Through its 6 Br, Hg shares edges with 6 Mn. Through their 6 Br, Mn1 and Mn3 each share edges with 6 Mn. Through its 6 Br, Mn2 shares edges with 3 Hg and 3 Mn.", "The strongest bonds, judged by their lengths, form layers, and the shortest contact between those is Br–Br at 3.86 Å.", "The magnetic order is undecided, since the lowest states are too close to rank with confidence.", "Occupations of the d shells' natural orbitals, out of 1 for each spin, with U = 1.7 eV on Mn: Mn1, majority 1.00 × 5 and minority 0.10 × 2, 0.02 × 3; Mn2, majority 1.00 × 5 and minority 0.10 × 2, 0.02 × 3; Mn3, majority 1.00 × 5 and minority 0.10 × 2, 0.02 × 3.", "Whether the band gap is direct is left open, since the calculated cell is nearly 3 copies of a smaller one, whose bands it folds together."]}, "run_times": {"relaxation_and_ground_state": ["The learned potential PET-OMat, first guess at the structure, which DFT may not use (18 atoms): 9 s on 4 vCPUs (AMD EPYC).", "r²SCAN+U+rVV10 single point, 39 runs (spin-polarised): from 5 s (18 atoms, 24 k-points, light settings) to 36 s (36 atoms, 36 k-points, light settings) on 16 vCPUs, summing to 11 min.", "r²SCAN+U+rVV10 relaxation, 6 runs (spin-polarised): from 13 s (18 atoms, 24 k-points, 2 steps) to 66 s (36 atoms, 48 k-points, 2 steps) on 16 vCPUs, summing to 3.2 min.", "r²SCAN+U+rVV10 single point with band energies, 3 runs (18 atoms, spin-polarised): from 16 s (12 k-points, bands at 12 k-points) to 1.9 min (96 k-points, bands at 68 k-points) on 16 vCPUs, summing to 2.8 min.", "r²SCAN+U+rVV10+SOC single point with band energies, 2 runs (18 atoms, 12 k-points): 34 s (bands at 12 k-points) and 56 s (with a search for the band edges over many further k-points) on 16 vCPUs (Intel Xeon).", "Together these used 5.0 vCPU-hours."]}}